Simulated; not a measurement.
{"formula": "Mn2Al", "space_group": "I4/mmm", "property": "magnetic ordering temperature, exchange couplings and magnons", "method": {"name": "r²SCAN linear response, with a classical Monte Carlo", "program": "The DFT code and UppASD 6.0.2"}, "notes": ["The spins are turned slightly, with all the electrons free to relax, and the energy is mapped on E = −Σ J e·e over pairs of unit vectors, so a positive J favours parallel spins.", "The model leaves out anisotropy, which can hold a collinear order against a small gain.", "The Curie–Weiss temperature is much rougher than an ordering temperature, and can have the wrong sign where couplings compete.", "A coupling's neighbours are the number of such pairs that an atom of its first site has, on average.", "The remaining notes are on the crystal's structure and ground state.", "r²SCAN can give a metal moments that are too large, or that the real one lacks, and can choose the wrong order.", "r²SCAN's large moments on Mn made several metals' volumes over 5% too large in our tests."], "caution": "Some of these results are doubtful; see the notes after them.", "structure": {"cell": {"a": 2.751, "c": 10.715}, "sites": [["Mn", "4e", 0, 0, 0.3328], ["Al", "2a", 0, 0, 0]], "relaxed_in": "r²SCAN", "starting_structure": "a calculated one from the Open Quantum Materials Database"}, "values": {"neel_temperature_K": null, "mean_field_temperature_K": null, "curie_weiss_temperature_K": -2110, "model_keeps_the_order": false, "magnon_bandwidth_meV": null, "mean_spins_with_what_they_induce_μB": {"Mn": 3.09}, "chief_couplings": [{"pair": "Mn–Mn", "distance_Å": 2.63, "neighbours": 4, "spins": "opposed", "J_meV": 28.9}, {"pair": "Mn–Mn", "distance_Å": 2.75, "neighbours": 4, "spins": "parallel", "J_meV": -102.4}, {"pair": "Mn–Mn", "distance_Å": 3.58, "neighbours": 1, "spins": "opposed", "J_meV": -63.3}, {"pair": "Mn–Mn", "distance_Å": 3.89, "neighbours": 4, "spins": "parallel", "J_meV": -20.7}, {"pair": "Mn–Mn", "distance_Å": 4.52, "neighbours": 4, "spins": "opposed", "J_meV": -13.7}, {"pair": "Mn–Mn", "distance_Å": 4.7, "neighbours": 8, "spins": "opposed", "J_meV": -25.4}, {"pair": "Mn–Mn", "distance_Å": 5.5, "neighbours": 4, "spins": "parallel", "J_meV": 19.7}]}, "ground_state": {"method": "r²SCAN", "program": "dft", "energy_above_hull_meV_per_atom": 38, "magnetic_order": "antiferromagnetic"}, "notes_on_the_results": {"notes": ["With all its spins parallel, the crystal lies 41 meV per spin above this order in r²SCAN, which is far less than in the model. So its spins don't follow the model, and none of these values can be relied on.", "In this calculation it is a metal.", "All of one atom's couplings add up to: Mn −259 meV. In such a sum each counts as positive where it favours this order. The model fades them out between 12 and 24 Å, and each sum is of the faded ones, though the chief couplings are given whole. In the model, parallel spins lie 143 meV per spin above this order, with the structure held.", "Cooled in UppASD, the model ends in another collinear order, 380 meV per spin below this order. In that state the Mn–Mn pairs at 2.75 Å that are parallel in this order have a mean cosine of −1.00, and the Mn–Mn pairs at 4.70 Å that are opposed in this order have a mean cosine of 0.00.", "In a classical Monte Carlo (UppASD) the cooled state orders at 1390 K, against 1940 K in mean field. Since that state isn't the collinear order that was calculated, neither of its temperatures is given as a value. Couplings from small turns may not hold so far from the calculated order, so they suggest only that turning some spins would lower it.", "The response is on a k-mesh of 3,087 points, with a smearing of 0.1 eV.", "A metal's distant couplings converge slowly. In our test on 142 metals of up to 16 atoms, by the force theorem, a k-mesh 1.5 times as fine, with the couplings faded out by 36 Å, changed the mean-field temperature by a median 1%. It changed those stiffnesses and magnon speeds that we would give as values by a median 3%, and one in ten by over 14%, and it reversed the order's stability against small turns in 9 of the metals.", "The remaining notes are on the crystal's structure and ground state.", "The crystal's relaxation moved far from the starting structure."]}, "run_times": {"this_property": ["r²SCAN single point (3 atoms, 400 k-points, spin-polarised, light settings): 6 s on 4 vCPUs (AMD EPYC).", "r²SCAN single point with exchange couplings (3 atoms, 3,087 k-points, spin-polarised): 8.9 min on 4 vCPUs (Intel Xeon).", "UppASD, classical Heisenberg Monte Carlo temperature scan with the model's ground state (2 spins and 2,816 couplings per cell, supercells of some thousands of spins): 13 min on 4 vCPUs (AMD EPYC).", "Together these used 90 vCPU-minutes."]}}